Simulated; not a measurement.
{"formula": "V4O5(AsO4)2", "space_group": "P1", "property": "band gap and magnetic moments under pressure", "method": {"name": "r²SCAN, from cells of slightly less and more volume with the shape and atoms relaxed, at 0 K", "program": "dft", "known_error": "In our tests of r²SCAN on nine mostly stiff crystals without moments, the gap's dE/d ln V was on average 1.0 eV from the measured one and its dE/dP 7 meV per GPa, though a soft crystal's error per GPa can be many times that, and those tests say nothing of a magnet's slopes."}, "notes": ["The remaining notes are on the crystal's structure and ground state.", "r²SCAN can choose the wrong magnetic order, or give one to a crystal that really has none."], "caution": "Some of these results are doubtful; see the notes after them.", "values": {"gap_slope_with_pressure_meV_per_GPa": -7.3, "gap_slope_with_log_volume_eV": 0.78, "least_direct_gap_slope_with_log_volume_eV": 0.48, "log_moment_slope_with_log_volume": 0.24, "hydrostatic_bulk_modulus_GPa": 107}, "structure": {"cell": {"a": 4.938, "b": 4.955, "c": 8.803, "alpha": 79.54, "beta": 89.58, "gamma": 80.66}, "sites": [["V", "1a", 0, 0, 0], ["V", "1a", 0.1971, 0.1664, 0.3865], ["V", "1a", 0.4942, 0.2846, 0.7416], ["V", "1a", 0.7703, 0.8267, 0.3251], ["As", "1a", 0.5175, 0.4963, 0.0959], ["As", "1a", 0.952, 0.7339, 0.685], ["O", "1a", 0.0302, 0.039, 0.2126], ["O", "1a", 0.1922, 0.619, 0.0416], ["O", "1a", 0.2384, 0.1371, 0.895], ["O", "1a", 0.2866, 0.6481, 0.7305], ["O", "1a", 0.3799, 0.2028, 0.5835], ["O", "1a", 0.4669, 0.8062, 0.4063], ["O", "1a", 0.5186, 0.266, 0.2646], ["O", "1a", 0.6775, 0.7675, 0.1193], ["O", "1a", 0.6867, 0.326, 0.9636], ["O", "1a", 0.7923, 0.9296, 0.8109], ["O", "1a", 0.8051, 0.4628, 0.6663], ["O", "1a", 0.9364, 0.9455, 0.5045], ["O", "1a", 0.9975, 0.4849, 0.3652]], "relaxed_in": "r²SCAN", "starting_structure": "a calculated one from the Materials Project"}, "ground_state": {"method": "r²SCAN", "program": "dft", "energy_above_hull_meV_per_atom": 24, "band_gap_eV": 0.77, "magnetic_order": "antiferromagnetic", "kind_of_order_is_decided_in_this_method": false}, "notes_on_the_results": {"notes": ["With 2% less and more volume (steps of 0.02 in ln V), and the shape and atoms relaxed, in the same magnetic order, the pressure changes by +2.28 and −2.01 GPa, which is a bulk modulus of 107 GPa. Each 1% of volume changes a by 0.32%, b by 0.45% and c by 0.23%, and the angles too.", "The r²SCAN gap changes by −18 meV when squeezed and by +13 meV when stretched, so dE/d ln V is 0.78 eV and dE/dP is −7.3 meV per GPa.", "The least direct gap changes by −13 meV when squeezed and by +7 meV when stretched, so its dE/d ln V is 0.48 eV and its dE/dP is −4.5 meV per GPa. The two sides differ, so that slope is rough.", "The integral of the spin density's size, which is 0.27 μB per atom, changes by −0.48% when squeezed and by +0.46% when stretched, so d ln m/d ln V is 0.24.", "A slope of under 1 eV in the volume is within the method's error, so even its sign is unsure.", "The remaining notes are on the crystal's structure and ground state.", "The magnetic order is undecided, since the lowest states are too close to rank with confidence.", "The gap depends on the order: in r²SCAN and on the same k-points, another state, with a net moment of 4.0 μB per formula unit, has a gap that is 0.09 eV narrower.", "Without a U, the gap in r²SCAN of a compound with moments on an open d shell can be several times too narrow."]}, "run_times": {"this_property": ["r²SCAN relaxation in a fixed cell, 11 runs (38 atoms, 112 k-points, spin-polarised): from 1.8 min (2 steps) to 4.6 min (8 steps) on 16 vCPUs (AMD EPYC), summing to 37 min.", "r²SCAN single point with band energies, 3 runs (38 atoms, 112 k-points, bands at 53 k-points, spin-polarised): 86 s to 1.9 min each on 16 vCPUs (AMD EPYC), summing to 5.0 min.", "Together these used 11 vCPU-hours."]}}